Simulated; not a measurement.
{"formula": "Ru4Rh3Pt2", "space_group": "C2/m", "property": "Mössbauer parameters", "of": {"nucleus": "99Ru"}, "method": {"name": "r²SCAN", "program": "dft", "known_error": "In our tests its isomer shifts missed 11 measured ones by 0.06 mm/s on average, of a range of 1.9."}, "notes": ["The parameters are for atoms at rest. Velocities are for the γ ray of 89.4 keV. The coupling is eQVzz, for the excited level's tabulated quadrupole moment Q of +231 mb (Stone, IAEA, INDC(NDS)-0833, 2021). A site's number counts its element's sites in the structure's order.", "The isomer shift is against Ru metal, from the density at the nucleus by a straight line that is fitted to the measured shifts of 11 sites. Four of those are complex ions, which we calculated in salts of our own choice. We haven't compared this nucleus's calculated couplings with measured ones.", "Spin–orbit coupling is left out, which can move the gradients at and beside Pt. In our tests it moved some heavy elements' by next to nothing, and Bi's in Bi₂Se₃ by over half.", "Where the asymmetry is near 1, the signs and Vzz's axis say little."], "structure": {"cell": {"a": 11.497, "b": 3.808, "c": 6.049, "beta": 108.55}, "sites": [["Ru", "4i", 0.1092, 0, 0.6746], ["Ru", "4i", 0.3311, 0, 0.0039], ["Rh", "2a", 0, 0, 0], ["Rh", "4i", 0.4502, 0, 0.6718], ["Pt", "4i", 0.2229, 0, 0.3305]], "relaxed_in": "r²SCAN", "starting_structure": "a calculated one from the Alexandria database"}, "values": {"sites": {"Ru1": {"isomer_shift_mm_per_s": -0.11, "quadrupole_coupling_mm_per_s": -0.1, "Vzz_1e21_V_per_m2": -1.26, "asymmetry": 0.86, "Vzz_axis": "at 50° to its shortest bond (to Rh)"}, "Ru2": {"isomer_shift_mm_per_s": -0.09, "quadrupole_coupling_mm_per_s": -0.07, "Vzz_1e21_V_per_m2": -0.91, "asymmetry": 0.28, "Vzz_axis": "at 25° to its shortest bond (to Rh)"}}, "mean_isomer_shift_mm_per_s": -0.1}, "ground_state": {"method": "r²SCAN", "program": "dft", "energy_above_hull_meV_per_atom": 33, "magnetic_order": "none"}, "notes_on_the_results": {"notes": ["By Löwdin's projections, Ru1's d orbitals hold 7.19 electrons, and dxy + dx²−y² − (dxz + dyz)/2 − dz² is −0.03, with z along the axis of Vzz; Ru2's d orbitals hold 7.17 electrons, and dxy + dx²−y² − (dxz + dyz)/2 − dz² is −0.01, with z along the axis of Vzz. These counts move charge from anions to cations, so they compare only between sites with like neighbours, and to about 0.03 electron. A positive imbalance makes Vzz more positive, but uneven p orbitals, which aren't counted, often outweigh it."]}, "run_times": {"this_property": ["r²SCAN single point with electric field gradients, 2 runs (9 atoms): 23 s (1,617 k-points) and 50 s (3,402 k-points) on 16 vCPUs (AMD EPYC).", "r²SCAN single point (9 atoms, 784 k-points): 28 s on 16 vCPUs (AMD EPYC).", "Together these used 27 vCPU-minutes."]}}